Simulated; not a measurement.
{"formula": "Al4SiO8", "space_group": "C2/m", "property": "point defect", "of": {"defect": "Si vacancy"}, "method": {"name": "r²SCAN supercell at one k-point, searched from several starting structures in PBEsol, corrected for its size, and set against HSE06's band edges", "program": "VASP 6.6.1, with our DFT code for the band edges and the permittivity, and pydefect 0.10.1 for the correction", "known_error": "This sort of defect wasn't checked systematically, but donors' levels deeper than 0.1 eV were 0.4 eV from measured ones on average, and anion vacancies' 0.6 eV, and localised holes were up to 0.8 eV too deep; formation energies were 0.5 eV off for Schottky and Frenkel pairs, nearly all in halides, and a like calculation of neutral oxygen vacancies was 0.8 eV off."}, "notes": ["Charges from +2 to −4 were calculated, in a supercell of 104 atoms whose images lie 10.7 Å apart. There, at one mean-value k-point, away from Γ, VASP relaxed 58 defect structures with PBEsol, and then, with r²SCAN, the best at each charge that the defect held. A relaxation stops, often at its first step in the second functional, once it is predicted to gain under 4 meV more in the first or 8 meV in the second, and that gain is counted. One that runs out of steps may have up to 50 meV left. The size correction (after Kumagai and Oba) uses a static permittivity of 7.1 to 10.0 by axis.", "At a charge of −2 or above, the vacancy's holes can bond the anions around it in many ways. So further starting structures brought those anions together, or moved one towards the empty site. The most promising new structures, if any, were also relaxed in r²SCAN, and count where it finds them clearly lower. A still lower one isn't ruled out.", "The remaining notes are on the crystal's structure and ground state.", "The gap in r²SCAN is typically 20 to 30% too narrow, by our tests."], "caution": "Some of these results are doubtful; see the notes after them.", "structure": {"cell": {"a": 11.779, "b": 2.854, "c": 9.036, "beta": 125.56}, "sites": [["Al", "4i", 0.2415, 0, 0.6399], ["Al", "4i", 0.4611, 0, 0.2804], ["Si", "2a", 0, 0, 0], ["O", "4i", 0.1116, 0, 0.6974], ["O", "4i", 0.1577, 0, 0.2116], ["O", "4i", 0.3558, 0, 0.5391], ["O", "4i", 0.4427, 0, 0.0728]], "relaxed_in": "r²SCAN", "starting_structure": "a calculated one from the Open Quantum Materials Database"}, "values": {"host_band_gap_eV": 6.63, "stable_charges": [1, 0, -1, -2, -3, -4], "further_charges_may_be_stable": true, "transition_levels": [{"charges": "+1/0", "above_valence_band_eV": 1.4, "below_conduction_band_eV": 5.23}, {"charges": "0/-1", "above_valence_band_eV": 1.97, "below_conduction_band_eV": 4.66}, {"charges": "-1/-2", "above_valence_band_eV": 2.13, "below_conduction_band_eV": 4.5}, {"charges": "-2/-3", "above_valence_band_eV": null, "below_conduction_band_eV": null}, {"charges": "-3/-4", "above_valence_band_eV": 4.34, "below_conduction_band_eV": 2.29, "kind": "hole localised at the defect"}], "formation_energy_with_fermi_level_at_valence_band_top_eV": {"+1": 6.25, "0": 7.65, "-1": 9.62, "-2": 11.75, "-3": 14.28, "-4": 18.63}, "formation_energy_with_fermi_level_in_mid_gap_eV": 4.34, "growth_for_these_energies": {"favours_the_defect": "most", "chemical_potentials_from_elements_at_0_K_eV": {"Si": -6.91}, "in_equilibrium_with": ["the phases into which the crystal would decompose, in its place", "O₂ gas at 1000 K and 1 bar", "solid Al₂O₃ from the Materials Project", "solid Al₂SiO₅ from the Materials Project"]}, "opposite_growth": {"chemical_potentials_from_elements_at_0_K_eV": {"Si": 0.0}, "in_equilibrium_with": ["the phases into which the crystal would decompose, in its place", "elemental Si"], "adds_to_formation_energy_eV": 6.91}, "unpaired_electrons": {"+1": 1, "0": 2, "-1": 3, "-2": 2, "-3": 1, "-4": 0}, "capture_of_a_carrier": {"charge_before": -3, "captures": "electron", "zero_phonon_line_eV": 2.29, "relaxation_energy_eV": 1.32, "mean_phonon_energy_meV": 83, "huang_rhys_factor": 15.8, "classical_barrier_to_nonradiative_capture_eV": 0.18, "emission_peak_if_radiative_eV": 0.96, "emission_width_at_300_K_eV": 0.81}}, "ground_state": {"method": "r²SCAN", "program": "our DFT code", "energy_above_hull_meV_per_atom": 61, "magnetic_order": "none"}, "notes_on_the_results": {"notes": ["Aligned by the mean electrostatic potential, HSE06's valence-band top lies 0.94 eV below r²SCAN's, and its conduction-band bottom 0.15 eV above r²SCAN's, whose gap is 5.54 eV with the supercell's settings. Unless it is said below, a deep level stays put while those edges move, so its depth changes by that edge's shift.", "The level (−2/−3) isn't settled, since if the localised hole comes out too deep, it comes out too near the valence band. The crossing (−2/−4) doesn't depend on that, and lies 3.44 eV above the valence-band top. At the level (−3/−4) the hole is localised on a single O (one with 2 Al neighbours). Its energy is taken from the orbital that it empties, in the distorted cell with that orbital filled, since r²SCAN would spread it out, and moves with the valence-band top from r²SCAN to HSE06.", "At a charge of −4, its 6 nearest O (at first 1.72 to 1.86 Å away) move by 0.1 to 0.4 Å outwards. At a charge of −2, with two unpaired electrons and 68% of the atoms' spin on two O, its 6 nearest O (at first 1.72 to 1.86 Å away) move by up to 0.4 Å outwards. At a charge of −1, with three unpaired electrons and 59% of the atoms' spin on three O, its 6 nearest O (at first 1.72 to 1.86 Å away) move by up to 0.3 Å outwards. At a charge of 0, with two unpaired electrons and 68% of the atoms' spin on two O, one O atom nearby moves 1.3 Å, and then has 1 O at 1.44 Å. At a charge of +1, with one unpaired electron and 70% of the atoms' spin on three O, one O atom nearby moves 2.7 Å, into the empty site, and then has 1 Al at 1.70 Å and 1 Si at 1.70 Å, while one other O atom moves 2.0 Å, and 3 atoms have between them formed 2 O–O bonds of 1.40 to 1.48 Å. At a charge of −3 the defect has the localised hole. 84% of its orbital is on one O. The O's 2 bonds to Al, of 1.72 Å, lengthen by 0.10 Å.", "These energies put the crystal 61 meV per atom above its competing phases of other formulas, so it is taken as level with them, which narrows the chemical potentials' range or fixes them.", "At a charge of −3 the defect can capture an electron from the conduction-band bottom, which frees 2.29 eV. The atoms then move, by 1.3 amu^½ Å in mass-weighted distance, and give 1.32 eV to phonons, so the emission peaks at 0.96 eV. Of that relaxation, 0.44 eV is the correction for the cell's size, mostly for the ions' polarisation beyond it. The motion and its forces are only those within the cell. By the forces that set off that motion, the phonons' mean energy is 83 meV, and so the Huang–Rhys factor is 16. That makes the band 0.78 eV wide at half its height in the cold, and 0.81 eV at 300 K. The two states' parabolas cross 0.18 eV up, which is the classical barrier to capture without light. Any error in HSE06's gap passes into these energies. Stiff modes rule the phonons' mean energy, so the Huang–Rhys factor is a lower bound. In our tests in GaN, this method's emission peaks were 0.15 to 0.9 eV too low.", "These further numbers aren't settled. A state at a charge of +2 isn't counted, since this method can't put a further, loosely held hole on the same footing as the trapped first one. If it is counted, then by r²SCAN's own states, at +2, +1, 0, −1, −2, −3 and −4, without the trapped one, (+2/+1) lies 0.39 eV above the valence-band top.", "With the Fermi level at the conduction-band bottom, Al on Si's site and a distant vacancy of Al together cost 5.3 eV less, so there this vacancy may turn into such a pair. By this method a hole also traps itself in the perfect crystal, by 0.79 eV, so no more than the rest of its depth binds it to the defect.", "These numbers aren't settled, and are only for information. Counted from the valence-band top, the runs put the level (−2/−3) at 2.53 eV.", "O₂ is taken as no richer than at 1000 K and 1 bar, and all else is at 0 K. With the Fermi level less than 1.97 eV below the conduction-band bottom its energy is below zero, so it would form until it had pushed the Fermi level back. No growth is in equilibrium with so unstable a crystal. Its own atoms' chemical potentials are on average 0.06 eV higher than those that are used, and one element's may be many times that, which would shift the formation energies, but not the levels.", "The size correction reaches 4.8 eV, so the energy at a charge of −4 is less sure. The charge −3 may not be stable, since its hole moves with a band edge that may lie far beyond HSE06's. The charge −1 is stable by only 0.08 eV, which is within this method's error, so it may not be stable at all. Each charge's spin was chosen at a k-point that splits degenerate levels, and in PBEsol unless another came close there, so a higher one may be the true one. Only the nearest neighbours are listed, so longer bonds may be left out. HSE06 often makes so wide a gap too narrow, by a few tenths of an eV or, in the widest, by over 2 eV, so levels may lie further from one edge or both than is given, and one just inside the true gap may be missed. The edges' error also passes into the formation energies of charged states, and of those with a shallow or localised carrier."]}, "run_times": {"this_property": ["Our DFT code, r²SCAN single point (13 atoms, 80 k-points): 5 s on 4 vCPUs (Intel Xeon 6975P-C).", "Our DFT code, HSE06 single point with band energies (13 atoms, 48 k-points, bands at 1 k-point): 3.9 min on 16 vCPUs (AMD EPYC).", "Our DFT code, r²SCAN single point with band energies (13 atoms, 144 k-points, bands at 4 k-points): 7 s on 4 vCPUs (AMD EPYC).", "Our DFT code, r²SCAN DFPT Γ-point phonons, permittivity and Born charges with their ground state (13 atoms, 80 k-points, further k-points of its own for the field's response): 16 s on 16 vCPUs (AMD EPYC).", "pydefect, finite-size charge corrections, 61 runs: 2 to 4 s each on 4 vCPUs, summing to 2.6 min.", "Its runs, timed or not, include those on the perfect crystal, and any on an element, but not those behind its hull of competing phases."]}}